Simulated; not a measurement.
{"formula": "SrIrZn3", "space_group": "P4/nmm", "property": "Bader charges", "method": {"name": "r²SCAN, with Bader's analysis of the density", "program": "our DFT code", "known_error": "In our tests on over 100 crystals, our DFT code's and VASP's mean charges of an element differed by 0.01 e in the median, and by about 0.3 e at most, in perchlorates, where our DFT code's match a calculation with all the electrons."}, "notes": ["Sites are numbered by element in the order of the structure's list, and are given only where an element's atoms differ by 0.05 e or more.", "A Bader charge is not an oxidation state: in a salt it's usually smaller, and in an alloy it also counts how the atoms share the space.", "Our own script averages the atoms' charges, and gives any maximum of the density on a bond between two like atoms of a non-metal or metalloid to those atoms.", "Electrons between the atoms, as in an electride, count as an atom's unless the density has a maximum there.", "The values leave out spin–orbit coupling."], "structure": {"origin_choice": 2, "cell": {"a": 6.415, "c": 5.037}, "sites": [["Sr", "2a", 0.75, 0.25, 0], ["Ir", "2c", 0.25, 0.25, 0.3167], ["Zn", "2c", 0.25, 0.25, 0.8278], ["Zn", "4e", 0, 0, 0.5]], "relaxed_in": "r²SCAN", "starting_structure": "a calculated one from the Open Quantum Materials Database"}, "values": {"mean_charges_e": {"Sr": 1.41, "Ir": -1.49, "Zn": 0.03}, "charges_of_unlike_sites_e": {"Zn1": -0.02, "Zn2": 0.05}, "mean_basin_volumes_Å3": {"Sr": 19.7, "Ir": 27.6, "Zn": 18.8}}, "ground_state": {"method": "r²SCAN", "program": "our DFT code", "energy_above_hull_meV_per_atom": 0, "magnetic_order": "none"}, "run_times": {"this_property": ["Our DFT code, r²SCAN single point with Bader charges (10 atoms, 432 k-points): 35 s on 4 vCPUs (AMD EPYC)."]}}